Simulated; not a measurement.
{"stack_from_the_bottom_up": "Cu(111) | 4 atomic planes of RuAl(110) | Cu(111)", "subject": "The electrical resistance and the adhesion of a thin crystalline layer between two conductors, as at the floor of a via in a chip's wiring.", "series": ["Conductors on both sides of 4 atomic planes of RuAl(110) (what changes is the conductor, and with it the match of the lattices)", "Liners between two crystals of Cu(111) (what changes is the liner, which is one sheet, a film of about 1 nm, or a few such films)"], "method": {"structure": "Plane-wave PAW r²SCAN in our DFT code, at 0 K, with a smooth cutoff centred on 450 eV and no spin–orbit coupling. The slab has 244 atoms and 100 Å², with vacuum beyond it and a dipole correction. Its crystals share one plane lattice, at which each bulk was relaxed along the normal. Each lead's outer planes keep that bulk's spacing, and the upper ones move as one block. The rest was relaxed with 10 k-points in the plane and 0.2 eV of Gaussian smearing, without spin.", "search": "The learned potentials PET-MAD-XS and PET-MAD proposed forms, in 360 relaxations and short anneals. Those varied each crystal's translation and twin, and the number of each lead's atoms at its face (by whole formula units), which come from or go to its bulk. 2 of 2 independent searches ended within 0.01 J/m² of PET-MAD's lowest. r²SCAN relaxed 6 forms, and the lowest that kept both leads' crystals whole is given. The faces, their terminations and orientation, and the repeat were chosen, and not searched. The interfaces were kept sharp, so mixing and reaction weren't tried.", "resistance": "Landauer transmission at zero bias between two semi-infinite perfect crystals, from plane-wave PAW DFT in our DFT code, in r²SCAN, PBEsol and LDA, all on one structure. The junction's potential comes from a slab of 424 atoms, with about 15 Å or more of each crystal, k-points that span 38 Å or more, a Gaussian smearing of 0.1 eV and no search for lower electronic states. Each crystal's potential comes from a bulk run of its own. The plane waves fade out smoothly around 450 eV in r²SCAN, 360 eV in PBEsol and 450 eV in LDA. The conductance per area, G, is averaged over the electrons' energies at 300 K, with the atoms at rest, and is summed over 56 inequivalent k-points in r²SCAN, on a fixed mesh of 18×6. With G₁ and G₂ the perfect crystals' ballistic conductances, the specific resistance is 1/G − (1/G₁ + 1/G₂)/2, a formula that takes the arriving electrons' directions to be randomised. G is both spins' sum, as if they mixed freely in the crystals. 1 fΩ m² is 10⁻¹⁵ Ω m².", "adhesion": "The work of adhesion parts two materials. A bare lead is left with a perfect, pure face, for which any atoms come from or go to its bulk, and a film stays on its other side. The stack has the same layers from both ends, so only its upper side was parted. Each half keeps the stack's plane lattice, and was shaken and relaxed by r²SCAN, with no search for reconstructions. The energies are single points with 18 k-points and 0.15 eV of smearing, extrapolated to none, each with a search for lower electronic states, which tries other magnetic orders in r²SCAN only. PBEsol and RPBE use r²SCAN's structures, scaled evenly to their own mean volume of the two leads."}, "checks_and_errors": {"resistance": "This method missed its lab check. On sharp joins of 27 pairs of elemental metals, the main method differed from the resistances measured in cold, mostly sputtered multilayers by a factor of 1.8 on average, with 16 too high, and several off by over threefold. A magnet counted by a quarter of the sum of its two spins' resistances. Without the 4 pairs that mix most in those samples the mean factor was 1.6. Where two pairs' measurements differ by over 75%, it ordered them rightly 83% of the time. Through a layer of h-BN it was many orders of magnitude under the one measurement, whose transferred sheet may not have been in clean contact. We found no usable measurement for a conducting liner, a residue or a compound's join. As a second code, SIESTA with TBtrans repeated 88 of our smaller junctions in PBEsol, on the same structures and by the same formula. Of those, 53 had a liner or residue, and 81 were drawn at random. It gave no result on 2 more. It hadn't finished 2 more. Our DFT code's whole resistance differed from SIESTA's by a median 1.9%, and by at most 17%.", "adhesion": "Works of adhesion missed our lab check, on 12 similar pairs, nearly all with Cu. Clean cells at 0 K differed from the measurements, most of which were made hot, by 99% of their size on average (10 too high).", "our_tests_of_these_stacks": "In 12 stacks, longer leads with refined k-points moved the resistance by under 4%, but by 9% through graphene. In eight, denser k-points moved the work by under 1%. Relaxing 4 Å more of each lead moved the work by up to 3%, and the resistance by up to 4% in six joins and by 5, 9 and 21% through three crystalline films. In 11 such stacks drawn at random, a search of twice the effort from another seed found a form over 0.01 J/m² lower once, by 0.08 J/m². The match matters more: Mo(001) | TiN(001) | Mo(001) had about three times the resistance and twice the adhesion with Mo[100] along TiN[110], atom for atom, as with their cube axes aligned, at 8:9 cells.", "limits": "The film has no vacancies or grain boundaries, and its atoms are at rest, so it lacks a real film's own resistivity, and its resistance needn't rise with its thickness. A real liner is often amorphous, off its formula or oxidised. A small repeat has no widely spaced misfit dislocations, and fixes the crystals' orientation and strain."}, "layers_in_r²SCAN": {"lower Cu": {"crystal": "fcc", "surface_cells": 18, "principal_strains_in_the_plane_percent": [0.8, -0.5], "strain_along_the_normal_percent": -0.1}, "RuAl": {"crystal": "CsCl type", "surface_cells": 8, "principal_strains_in_the_plane_percent": [1.0, -1.6], "height_from_its_lowest_atom_to_its_highest_A": 6.61, "mean_and_largest_distance_of_an_atom_from_its_crystal's_site_A": [0.1, 0.18], "least_angle_between_its_closest_rows_and_those_of_the_crystal_below_deg": 0}, "upper Cu": {"crystal": "fcc", "surface_cells": 18, "principal_strains_in_the_plane_percent": [0.8, -0.5], "strain_along_the_normal_percent": -0.1, "least_angle_between_its_closest_rows_and_those_of_the_crystal_below_deg": 0, "orientation": "the lower lead's"}, "atoms_added_to_the_lower_and_the_upper_lead's_perfect_face": [0, 0]}, "resistance": {"by_method": {"r²SCAN": {"specific_resistance_fOhm_m2": 1.92, "conductance_per_fOhm_m2": 0.3547, "perfect_crystal's_ballistic_conductance_per_fOhm_m2": 1.12, "percent_of_channels_reflected": 68.2, "specific_resistance_by_spin_fOhm_m2": {"up": 3.84, "down": 3.84}, "change_in_the_resistance_on_every_other_k_point_percent": 0.7}, "PBEsol": {"specific_resistance_fOhm_m2": 1.72, "conductance_per_fOhm_m2": 0.3813, "perfect_crystal's_ballistic_conductance_per_fOhm_m2": 1.11, "percent_of_channels_reflected": 65.8, "specific_resistance_by_spin_fOhm_m2": {"up": 3.45, "down": 3.45}, "change_in_the_resistance_on_every_other_k_point_percent": 1.1}, "LDA": {"specific_resistance_fOhm_m2": 1.71, "conductance_per_fOhm_m2": 0.3845, "perfect_crystal's_ballistic_conductance_per_fOhm_m2": 1.12, "percent_of_channels_reflected": 65.6, "specific_resistance_by_spin_fOhm_m2": {"up": 3.41, "down": 3.41}, "change_in_the_resistance_on_every_other_k_point_percent": 1.5}}, "range_across_methods_as_percent_of_their_mean": 12.2, "what_it_adds_to_a_via_of_10_by_10_nm_in_r²SCAN_ohm": 19.2, "spin": "r²SCAN's resistance is with spin, and with moments of up to 0.3 μB at or near the film. Without spin the same structure has 1.76 fΩ m² (8% less). PBEsol and LDA lost those moments, which may be an artefact of r²SCAN, so the value without spin is the one to compare across methods.", "r²SCAN_without_spin": {"specific_resistance_fOhm_m2": 1.76, "conductance_per_fOhm_m2": 0.3763, "perfect_crystal's_ballistic_conductance_per_fOhm_m2": 1.12, "percent_of_channels_reflected": 66.3, "change_in_the_resistance_on_every_other_k_point_percent": 1.0}}, "adhesion": {"RuAl | upper Cu": {"work_of_adhesion_J_m2": {"r²SCAN": 3.15, "PBEsol": 3.33, "RPBE": 2.44}, "work_functions_of_the_parted_faces_in_r²SCAN_eV": {"lower half": 4.8, "upper half": 4.83}}}, "other_low_forms": [{"r²SCAN_energy_over_the_given_form_J_m2": 0.014, "atoms_added_to_the_lower_and_the_upper_lead's_perfect_face": [-2, 0], "r²SCAN_specific_resistance_fOhm_m2": 2.04}], "bonds_and_charges_in_r²SCAN": {"lower Cu | RuAl": {"spacing_of_the_two_first_layers_A": 2.23, "their_ranges_of_heights_A": [0.34, 0.32], "pairs_of_the_two_materials": {"Cu-Al": {"shortest_A": 2.46, "within_3.04_A": {"per_nm2": 19.0, "mean_A": 2.68}}, "Cu-Ru": {"shortest_A": 2.45, "within_3.32_A": {"per_nm2": 30.0, "mean_A": 2.75}}}, "atoms_at_the_interface": {"lower Cu": {"Cu": {"atoms": 18, "mean_bader_charge_e": -0.09, "mean_hirshfeld_moment_muB": 0.0}}, "RuAl": {"Ru": {"atoms": 8, "mean_bader_charge_e": -1.71, "mean_hirshfeld_moment_muB": 0.13}, "Al": {"atoms": 8, "mean_bader_charge_e": 2.0, "mean_hirshfeld_moment_muB": 0.0}}}}, "RuAl | upper Cu": {"spacing_of_the_two_first_layers_A": 2.23, "their_ranges_of_heights_A": [0.31, 0.35], "pairs_of_the_two_materials": {"Al-Cu": {"shortest_A": 2.46, "within_3.04_A": {"per_nm2": 22.0, "mean_A": 2.73}}, "Ru-Cu": {"shortest_A": 2.45, "within_3.32_A": {"per_nm2": 31.0, "mean_A": 2.77}}}, "atoms_at_the_interface": {"RuAl": {"Ru": {"atoms": 8, "mean_bader_charge_e": -1.71, "mean_hirshfeld_moment_muB": -0.13}, "Al": {"atoms": 8, "mean_bader_charge_e": 2.0, "mean_hirshfeld_moment_muB": 0.0}}, "upper Cu": {"Cu": {"atoms": 18, "mean_bader_charge_e": -0.09, "mean_hirshfeld_moment_muB": 0.0}}}}, "the leads' deeper relaxed planes": {"lower Cu": {"Cu": {"atoms": 36, "mean_bader_charge_e": 0.0, "mean_hirshfeld_moment_muB": 0.0}}, "upper Cu": {"Cu": {"atoms": 36, "mean_bader_charge_e": 0.0, "mean_hirshfeld_moment_muB": 0.0}}}, "net_bader_charge_e_per_nm2": {"lower Cu": -1.6, "RuAl": 3.3, "upper Cu": -1.6}}, "notes": ["In PBEsol and LDA: some or all of the moments that the run started with faded.", "The largest moment between the leads is 0.3 μB in r²SCAN, 0.0 μB in PBEsol and 0.0 μB in LDA.", "r²SCAN found moments of up to 0.2 μB in the stack and 0.3 μB in the lower half, counting the slab's far faces. The other methods' single points lost them, so those moments may be an artefact of r²SCAN."], "structure": {"about": "The relaxed slab. Its first 36 atoms and its next 36 are perfect crystal, which the lower and the upper lead continue.", "cell_A": [[5.0934, 0.0, 0.0], [-1.4169, 19.6328, 0.0], [0.0, 0.0, 41.0]], "atoms_A": [["Cu", 0.013, 2.856, 8.562], ["Cu", 3.817, 5.037, 8.562], ["Cu", 2.528, 7.219, 8.562], ["Cu", 1.239, 9.4, 8.562], ["Cu", -0.05, 11.582, 8.562], ["Cu", 3.754, 13.763, 8.562], ["Cu", 2.464, 15.944, 8.562], ["Cu", 1.175, 18.126, 8.562], ["Cu", 1.303, 0.674, 8.562], ["Cu", 2.56, 2.856, 8.562], ["Cu", 1.271, 5.037, 8.562], ["Cu", -0.019, 7.219, 8.562], ["Cu", 3.786, 9.4, 8.562], ["Cu", 2.496, 11.582, 8.562], ["Cu", 1.207, 13.763, 8.562], ["Cu", -0.082, 15.944, 8.562], ["Cu", 3.722, 18.126, 8.562], ["Cu", 3.849, 0.674, 8.562], ["Cu", 3.837, 3.57, 6.5], ["Cu", 2.547, 5.751, 6.5], ["Cu", 1.258, 7.933, 6.5], ["Cu", -0.031, 10.114, 6.5], ["Cu", 3.773, 12.296, 6.5], ["Cu", 2.484, 14.477, 6.5], ["Cu", 1.194, 16.658, 6.5], ["Cu", -0.095, 18.84, 6.5], ["Cu", 0.033, 1.388, 6.5], ["Cu", 1.29, 3.57, 6.5], ["Cu", 0.001, 5.751, 6.5], ["Cu", 3.805, 7.933, 6.5], ["Cu", 2.516, 10.114, 6.5], ["Cu", 1.226, 12.296, 6.5], ["Cu", -0.063, 14.477, 6.5], ["Cu", 3.741, 16.658, 6.5], ["Cu", 2.452, 18.84, 6.5], ["Cu", 2.579, 1.388, 6.5], ["Cu", 2.8, 0.802, 31.702], ["Cu", 1.51, 2.983, 31.702], ["Cu", 0.221, 5.165, 31.702], ["Cu", 4.025, 7.346, 31.702], ["Cu", 2.736, 9.528, 31.702], ["Cu", 1.447, 11.709, 31.702], ["Cu", 0.157, 13.89, 31.702], ["Cu", -1.132, 16.072, 31.702], ["Cu", 2.672, 18.253, 31.702], ["Cu", 0.253, 0.802, 31.702], ["Cu", 4.057, 2.983, 31.702], ["Cu", 2.768, 5.165, 31.702], ["Cu", 1.479, 7.346, 31.702], ["Cu", 0.189, 9.528, 31.702], ["Cu", 3.993, 11.709, 31.702], ["Cu", 2.704, 13.89, 31.702], ["Cu", 1.415, 16.072, 31.702], ["Cu", 0.125, 18.253, 31.702], ["Cu", 4.07, 0.088, 33.764], ["Cu", 2.78, 2.269, 33.764], ["Cu", 1.491, 4.451, 33.764], ["Cu", 0.202, 6.632, 33.764], ["Cu", 4.006, 8.814, 33.764], ["Cu", 2.717, 10.995, 33.764], ["Cu", 1.427, 13.176, 33.764], ["Cu", 0.138, 15.358, 33.764], ["Cu", -1.151, 17.539, 33.764], ["Cu", 1.523, 0.088, 33.764], ["Cu", 0.234, 2.269, 33.764], ["Cu", 4.038, 4.451, 33.764], ["Cu", 2.749, 6.632, 33.764], ["Cu", 1.459, 8.814, 33.764], ["Cu", 0.17, 10.995, 33.764], ["Cu", 3.974, 13.176, 33.764], ["Cu", 2.685, 15.358, 33.764], ["Cu", 1.395, 17.539, 33.764], ["Cu", 3.94, 0.584, 14.761], ["Cu", 2.455, 2.719, 14.758], ["Cu", 1.195, 5.026, 14.938], ["Cu", 0.063, 7.345, 14.832], ["Cu", 3.848, 9.55, 14.819], ["Cu", 2.382, 11.823, 14.65], ["Cu", 1.092, 13.936, 14.747], ["Cu", -0.121, 16.003, 14.653], ["Cu", -1.248, 18.111, 14.597], ["Cu", 1.389, 0.548, 14.593], ["Cu", -0.087, 2.793, 14.828], ["Cu", 3.741, 4.999, 14.822], ["Cu", 2.599, 7.31, 14.933], ["Cu", 1.322, 9.629, 14.783], ["Cu", -0.17, 11.776, 14.771], ["Cu", 3.613, 13.916, 14.656], ["Cu", 2.484, 16.039, 14.652], ["Cu", 1.266, 18.091, 14.713], ["Cu", 2.602, 1.422, 12.64], ["Cu", 1.254, 3.637, 12.752], ["Cu", -0.031, 5.812, 12.796], ["Cu", 3.802, 7.992, 12.759], ["Cu", 2.528, 10.19, 12.696], ["Cu", 1.152, 12.367, 12.639], ["Cu", -0.129, 14.521, 12.624], ["Cu", 3.716, 16.686, 12.578], ["Cu", 2.459, 18.878, 12.635], ["Cu", 0.042, 1.443, 12.678], ["Cu", 3.798, 3.615, 12.738], ["Cu", 2.506, 5.819, 12.788], ["Cu", 1.272, 8.011, 12.77], ["Cu", -0.034, 10.18, 12.706], ["Cu", 3.727, 12.362, 12.634], ["Cu", 2.408, 14.525, 12.618], ["Cu", 1.161, 16.693, 12.616], ["Cu", -0.07, 18.852, 12.561], ["Cu", 1.299, 2.176, 10.626], ["Cu", -0.005, 4.347, 10.661], ["Cu", 3.8, 6.509, 10.668], ["Cu", 2.518, 8.684, 10.649], ["Cu", 1.23, 10.854, 10.62], ["Cu", -0.079, 13.046, 10.586], ["Cu", 3.718, 15.224, 10.576], ["Cu", 2.436, 17.424, 10.586], ["Cu", 2.592, -0.016, 10.579], ["Cu", 3.849, 2.174, 10.619], ["Cu", 2.544, 4.348, 10.656], ["Cu", 1.25, 6.515, 10.673], ["Cu", -0.027, 8.677, 10.652], ["Cu", 3.779, 10.86, 10.615], ["Cu", 2.467, 13.04, 10.594], ["Cu", 1.168, 15.229, 10.585], ["Cu", -0.103, 17.413, 10.561], ["Cu", 0.035, -0.012, 10.598], ["Ru", 1.196, 15.932, 16.827], ["Ru", -0.424, 13.446, 16.869], ["Ru", 2.889, 10.939, 16.895], ["Ru", 1.091, 8.507, 16.979], ["Ru", 4.479, 6.144, 16.967], ["Ru", 2.781, 3.782, 16.96], ["Ru", 0.972, 1.346, 16.867], ["Ru", 2.829, 18.438, 16.84], ["Al", 2.119, 13.431, 16.988], ["Al", 0.338, 10.952, 17.066], ["Al", 3.641, 8.524, 17.122], ["Al", 1.933, 6.142, 17.142], ["Al", 0.232, 3.764, 17.124], ["Al", 3.523, 1.331, 17.064], ["Al", 0.285, 18.459, 16.967], ["Al", 3.741, 15.937, 16.943], ["Ru", 2.905, 14.706, 19.004], ["Ru", 1.182, 12.247, 19.072], ["Ru", -0.558, 9.797, 19.148], ["Ru", 2.794, 7.359, 19.19], ["Ru", 1.08, 4.916, 19.192], ["Ru", 4.421, 2.482, 19.134], ["Ru", 2.654, 0.021, 19.036], ["Ru", -0.495, 17.186, 18.983], ["Al", 3.726, 12.242, 19.021], ["Al", 1.985, 9.799, 19.099], ["Al", 0.244, 7.348, 19.166], ["Al", 3.63, 4.93, 19.16], ["Al", 1.878, 2.477, 19.074], ["Al", 0.111, 0.023, 18.977], ["Al", 2.051, 17.174, 18.965], ["Al", 0.358, 14.718, 18.988], ["Ru", -0.525, 13.517, 21.109], ["Ru", 2.825, 11.067, 21.185], ["Ru", 1.099, 8.61, 21.254], ["Ru", 4.499, 6.13, 21.282], ["Ru", 2.771, 3.662, 21.235], ["Ru", 1.008, 1.199, 21.138], ["Ru", 2.927, 18.397, 21.074], ["Ru", 1.212, 15.954, 21.071], ["Al", 0.282, 11.072, 21.237], ["Al", 3.646, 8.597, 21.274], ["Al", 1.952, 6.141, 21.297], ["Al", 0.222, 3.66, 21.291], ["Al", 3.551, 1.204, 21.199], ["Al", 0.377, 18.382, 21.108], ["Al", 3.762, 15.963, 21.096], ["Al", 2.025, 13.515, 21.156], ["Ru", 1.132, 12.379, 23.36], ["Ru", -0.669, 9.873, 23.394], ["Ru", 2.796, 7.384, 23.434], ["Ru", 1.172, 4.883, 23.425], ["Ru", 4.468, 2.34, 23.403], ["Ru", 1.227, 19.525, 23.307], ["Ru", -0.474, 17.162, 23.298], ["Ru", 2.918, 14.8, 23.284], ["Al", 1.882, 9.886, 23.269], ["Al", 0.252, 7.384, 23.319], ["Al", 3.717, 4.859, 23.303], ["Al", 1.916, 2.355, 23.209], ["Al", -1.317, 19.546, 23.144], ["Al", 2.073, 17.165, 23.122], ["Al", 0.367, 14.785, 23.137], ["Al", 3.681, 12.364, 23.19], ["Cu", 3.975, 3.11, 25.674], ["Cu", 2.701, 5.199, 25.558], ["Cu", 1.486, 7.25, 25.604], ["Cu", 0.347, 9.372, 25.612], ["Cu", 4.111, 11.519, 25.495], ["Cu", 2.622, 13.671, 25.472], ["Cu", 1.368, 15.992, 25.325], ["Cu", 0.229, 18.309, 25.444], ["Cu", 0.36, 0.871, 25.449], ["Cu", 1.425, 3.077, 25.503], ["Cu", 0.117, 5.176, 25.661], ["Cu", 4.09, 7.286, 25.614], ["Cu", 2.871, 9.356, 25.511], ["Cu", 1.556, 11.469, 25.609], ["Cu", 0.094, 13.747, 25.429], ["Cu", 3.904, 15.964, 25.431], ["Cu", 2.775, 18.277, 25.33], ["Cu", 2.913, 0.946, 25.516], ["Cu", 0.231, 2.22, 27.59], ["Cu", 4.024, 4.442, 27.703], ["Cu", 2.794, 6.601, 27.648], ["Cu", 1.545, 8.766, 27.646], ["Cu", 0.219, 10.931, 27.628], ["Cu", 3.982, 13.115, 27.551], ["Cu", 2.683, 15.283, 27.488], ["Cu", 1.449, 17.474, 27.477], ["Cu", 1.569, 0.047, 27.534], ["Cu", 2.764, 2.241, 27.63], ["Cu", 1.495, 4.417, 27.63], ["Cu", 0.241, 6.607, 27.683], ["Cu", 4.08, 8.772, 27.64], ["Cu", 2.793, 10.926, 27.622], ["Cu", 1.42, 13.104, 27.56], ["Cu", 0.153, 15.301, 27.499], ["Cu", -1.106, 17.484, 27.47], ["Cu", 4.112, 0.024, 27.519], ["Cu", 1.515, 1.486, 29.648], ["Cu", 0.237, 3.673, 29.667], ["Cu", 4.051, 5.88, 29.702], ["Cu", 2.779, 8.063, 29.68], ["Cu", 1.478, 10.253, 29.669], ["Cu", 0.167, 12.433, 29.646], ["Cu", 3.975, 14.614, 29.609], ["Cu", 2.698, 16.776, 29.591], ["Cu", 1.403, 18.943, 29.61], ["Cu", 4.064, 1.484, 29.64], ["Cu", 2.773, 3.678, 29.685], ["Cu", 1.513, 5.869, 29.678], ["Cu", 0.229, 8.068, 29.686], ["Cu", 4.024, 10.247, 29.677], ["Cu", 2.716, 12.439, 29.641], ["Cu", 1.43, 14.608, 29.612], ["Cu", 0.148, 16.781, 29.595], ["Cu", -1.142, 18.944, 29.606]]}, "run_times": ["r²SCAN relaxation of a bulk crystal, in our DFT code (1 atoms): 5 s on 8 vCPUs (AMD EPYC).", "r²SCAN relaxation of a bulk crystal, in our DFT code (2 atoms): 8 s on 16 vCPUs (AMD EPYC).", "r²SCAN relaxation of the bulk crystals on their common plane lattice, in our DFT code (1 atoms): 248 s on 16 vCPUs (Intel Xeon).", "search for the stack's forms with the learned potentials PET-MAD-XS and PET-MAD, 2 runs (244 atoms): 821 to 1,385 s each on 16 vCPUs (AMD EPYC, Intel Xeon).", "r²SCAN relaxation of the stack, in our DFT code, 6 runs (240 to 244 atoms): 769 to 3,842 s each on 32 vCPUs (AMD EPYC, AMD EPYC 9755, Intel Xeon).", "r²SCAN single point of a strained bulk crystal, in our DFT code (1 atoms): 52 s on 16 vCPUs (AMD EPYC).", "r²SCAN single point, in our DFT code, 3 runs (154 to 244 atoms): 209 to 380 s each on one H100.", "r²SCAN relaxation of one of the parted halves, in our DFT code (154 atoms): 18 s on one H100.", "PBEsol relaxation of a bulk crystal, in our DFT code (1 atoms): 5 s on 8 vCPUs (AMD EPYC).", "PBEsol single point, in our DFT code, 2 runs (154 to 244 atoms): 33 to 58 s each on one H100.", "RPBE relaxation of a bulk crystal, in our DFT code (1 atoms): 5 s on 8 vCPUs (AMD EPYC).", "RPBE single point, in our DFT code, 2 runs (154 to 244 atoms): 51 to 54 s each on one H100.", "r²SCAN relaxation of one of the parted halves, in our DFT code (90 atoms): 138 s on 16 vCPUs (AMD EPYC).", "r²SCAN single point, in our DFT code (90 atoms): 3,482 s on 16 vCPUs (Intel Xeon).", "PBEsol single point, in our DFT code (90 atoms): 1,182 s on 16 vCPUs (Intel Xeon).", "RPBE single point, in our DFT code (90 atoms): 872 s on 16 vCPUs (AMD EPYC).", "r²SCAN transmission in our DFT code, 3 runs (422 to 424 atoms): 262 to 995 s each on one H100.", "PBEsol transmission in our DFT code (424 atoms): 444 s on one H100.", "transmission in our DFT code, with no result as it ran out of memory: 148 s on one H100.", "LDA transmission in our DFT code, in which at least one calculation stopped for want of memory: 46 s on 32 vCPUs (Intel Xeon).", "LDA transmission in our DFT code (424 atoms): 560 s on one H100."]}